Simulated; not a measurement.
{"formula": "CrCo2Pd9", "space_group": "P4/mmm", "property": "relaxed structure and formation energy", "method": {"name": "r²SCAN", "program": "dft", "known_error": "On magnetic metals in our tests, it missed measured formation enthalpies by 0.08 eV per atom and volumes by 2% on average. Its competing phases and elements may have used any of our builds. Put on one zero, their energies agreed within 0.13 meV per atom in nine of ten, but about one magnetic run in fifty ended in another state."}, "notes": ["A learned potential took the relaxation's first steps, and DFT finished it. No distortion of lower symmetry was looked for, except any that an order of spins or orbitals brings, so the crystal may be unstable against one.", "The hull is built from a list of measured and predicted phases of these elements, in the same method. Most of those were relaxed by a learned potential and then loosely by DFT, which in a few left the potential's cell as it was.", "In our tests the cohesive energies of 22 transition metals missed by 0.4 eV per atom on average, and a compound carries its elements' errors in proportion.", "The states at the Fermi level are averaged over about 0.1 eV.", "A label such as Pd1 counts that element's sites, in the structure's order.", "Our list of phases has no other structure of this formula, so none was compared.", "r²SCAN puts the magnetic metals Cr, Fe and Co too low in energy beside many of their compounds, so one that has been made can seem unstable, most of all where that element is among its competing phases. In our tests, the formation energies of CoSb, Co₂P, Zr₂Co, HfCo₂, FeGe, FeSi and Cr₃Si lay about 0.1 to 0.2 eV per atom above measured ones, but those of Pt's alloys with Cr or Fe (CrPt₃, FePt, FePt₃ and Fe₃Pt) lay about as far below.", "r²SCAN can give a metal moments that are too large, or that the real one lacks, and can choose the wrong order."], "structure": {"cell": {"a": 3.845, "c": 11.705}, "sites": [["Cr", "1a", 0, 0, 0], ["Co", "2g", 0, 0, 0.3357], ["Pd", "1c", 0.5, 0.5, 0], ["Pd", "2e", 0, 0.5, 0.5], ["Pd", "2h", 0.5, 0.5, 0.3345], ["Pd", "4i", 0, 0.5, 0.1691]], "relaxed_in": "r²SCAN", "before_relaxation": {"source": "a calculated one from the Alexandria database", "space_group": "P4/mmm", "cell": {"a": 3.875, "c": 11.694}, "sites": [["Cr", "1a", 0, 0, 0], ["Co", "2g", 0, 0, 0.3355], ["Pd", "1c", 0.5, 0.5, 0], ["Pd", "2e", 0, 0.5, 0.5], ["Pd", "2h", 0.5, 0.5, 0.3346], ["Pd", "4i", 0, 0.5, 0.1689]]}}, "values": {"formation_energy_eV_per_atom": -0.036, "energy_above_hull_meV_per_atom": 33, "cohesive_energy_eV_per_atom": 4.19, "band_gap_eV": 0.0, "states_at_fermi_level_per_eV_per_atom": 1.2, "unenhanced_sommerfeld_coefficient_mJ_per_K2_per_mol_of_atoms": 2.82, "density_g_per_cm3": 10.82, "volume_Å3_per_atom": 14.42, "magnetic_order": "antiferromagnetic", "kind_of_order_is_decided_in_this_method": true, "net_moment_μB_per_formula_unit": 0.0, "dimensions_of_bonding": 3, "is_polar": false, "nearest_neighbours_Å": {"Co–Pd": 2.72, "Cr–Pd": 2.72, "Pd–Pd": 2.72}, "neighbours": {"Cr": "12 Pd (4 at 2.72 and 8 at 2.76 Å) [cuboctahedron]", "Co": "12 Pd (8 at 2.72 and 4 at 2.74 Å) [cuboctahedron]", "Pd1": "4 Cr at 2.72 Å and 8 Pd at 2.76 Å [cuboctahedron]", "Pd2": "8 Pd (4 at 2.72 and 4 at 2.73 Å) and 4 Co at 2.72 Å [cuboctahedron]", "Pd3": "4 Co at 2.72 Å and 8 Pd at 2.73 Å [cuboctahedron]", "Pd4": "8 Pd (4 at 2.72, 2 at 2.73 and 2 at 2.76 Å), 2 Co at 2.74 Å and 2 Cr at 2.76 Å [cuboctahedron]"}, "shortest_distances_of_other_pairs_Å": {"Cr–Cr": 3.85, "Co–Co": 3.85, "Cr–Co": 3.93}, "lowest_mixture_of_other_formulas": [{"formula": "CoPd2", "space_group": "I4/mmm", "share_of_atoms": 0.417, "formation_energy_eV_per_atom": -0.025, "structure_is_from": "Alexandria"}, {"formula": "CrPd3", "space_group": "Pm-3m", "share_of_atoms": 0.333, "formation_energy_eV_per_atom": -0.161, "structure_is_from": "the Materials Project"}, {"formula": "CoPd8", "space_group": "I4/mmm", "share_of_atoms": 0.25, "formation_energy_eV_per_atom": -0.021, "structure_is_from": "OQMD"}], "energy_above_that_mixture_meV_per_atom": 33}, "notes_on_the_results": {"notes": ["The formation energy is relative to antiferromagnetic bcc Cr, ferromagnetic fcc Co (lower in r²SCAN than its usual form) and fcc Pd (ferromagnetic in r²SCAN, unlike the real metal; the moments lower that metal by about 10 meV per Pd atom)."]}, "run_times": {"relaxation_and_ground_state": ["The learned potential PET-OMat, first guess at the structure, which DFT may not use (12 atoms): 10 s on 4 vCPUs (AMD EPYC).", "r²SCAN single point, 5 runs (12 atoms, spin-polarised): from 17 s (50 k-points) to 91 s (256 k-points, light settings) on 4 vCPUs (Intel Xeon), summing to 4.7 min.", "r²SCAN single point, 13 runs (spin-polarised): from 23 s (24 atoms, 128 k-points, light settings) to 2.1 min (24 atoms, 294 k-points) on 16 vCPUs (Intel Xeon), summing to 9.6 min.", "r²SCAN relaxation, 4 runs (spin-polarised): from 31 s (12 atoms, 256 k-points, 6 steps) to 2.7 min (24 atoms, 120 k-points, 6 steps) on 16 vCPUs (Intel Xeon), summing to 7.4 min.", "r²SCAN single point with band energies (24 atoms, 294 k-points, bands at 72 k-points, spin-polarised): 2.6 min on 16 vCPUs (Intel Xeon).", "Together these used 5.5 vCPU-hours."]}}